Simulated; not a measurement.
{"material": "amorphous TiO₂", "defect": "Pb in place of Ti", "method": "These results are calculated by density functional theory, in the hybrid HSE06 unless a key names another functional. The film is modelled by 6 periodic cells, with no surface, which were chosen from 8 for a low energy and a wide gap. First the learned potential PET-MAD-S 1.6 quenched them from the melt at about 50 K/ps, with springs to keep hot anions from pairing. r²SCAN then aged each by keeping whichever of over 100 local disturbances lowered it, and r²SCAN+rVV10 relaxed it to zero stress. Plain r²SCAN then relaxed its atoms once more. Each site is a random Ti atom of a cell. The film only relaxes about the defect, and isn't melted or annealed with it, so an impurity that was there during growth may be bonded otherwise. Our plane-wave PAW DFT code relaxed each charge at fixed volume and spin, first in r²SCAN (500 eV) from distorted starts and from the neighbouring charges' structures, and then in HSE06 (450 eV) from the best of those, at Γ. Spin–orbit coupling and zero-point motion are left out. Charged cells have Kumagai and Oba's correction, and vertical levels that of Gake et al., both in our own code, with the film's dielectric constants from perturbation theory in r²SCAN, at Γ in one to three of its cells.", "known_error": "In our tests, mostly on vacancies, H and main-group guests in oxides and nitrides, a site's thermodynamic level in HSE06 moved by 0.05 eV in VASP at the same structures (root mean square), by 0.2 in a cell four times as large, and by 0.2 with 60% more starts, which moved a mean of six sites by 0.1. Most hardly moved, and a few by 1 eV or more. Those starts moved HSE06's vertical levels by 0.4 eV, and formation energies in both HSE06 and r²SCAN by 0.2, apart from two sites in Si₃N₄. Where we compared them, HSE06's gaps of such cells lay from about 1.5 eV under measured ones (SiO₂ and AlN) to about 1 over (Nb₂O₅), so whether a level near an edge is in a real film's gap isn't settled.", "check_against_measurements": "In HSE06, eleven vertical levels in amorphous oxides were 0.9 eV from measured absorption, photoemission and detrapping energies (root mean square), which misses our bar of 0.6, though an absorption also has the attraction that these leave out. The error in a change was 1.2 eV, against 2.1 for predicting none. HSE06's thermodynamic levels in two silicate glasses failed against redox potentials in melts: under 80% of pairs were in order, and changes were worse than predicting none. A melt compensates each charge and these cells don't, and the errors follow the defect's charge, by about 1 eV for each unit.", "definitions": "A level is the Fermi level at which two relaxed charges are equal in energy, whatever barrier lies between them. A vertical level keeps the atoms of its first charge, and has no attraction between electron and hole. Each method's edges are its own highest filled and lowest empty levels of the same cell with nothing added. They can be tail states, and they and the film's own traps can lie on the miscoordinated atoms that a fast quench leaves. U is the level at which a charge gains an electron less that at which it loses one. It is given only at sites where every carrier is on or beside the defect, and the spin on the Pb changes in both steps with no bond between anions made or broken, so its mean needn't be the difference of the mean levels. A carrier counts as spread if under about half of it lies in a sphere of 15 atoms' volume. So small a cell can't hold a shallow, hydrogen-like state. A state with no unpaired electron is spin-restricted. Each method has its own state of each charge, which is the lowest that it found, except that one with a spread carrier has to be 0.7 eV lower to count, and one with a carrier trapped elsewhere 0.5 eV. Charges that weren't tried can be lower, as the film itself can trap further carriers. A bond is any contact within 0.45 Å of the covalent radii's sum that no third atom bridges at over 80°. Formation energies have the Fermi level at the method's own valence edge, and exchange atoms with fcc Pb and ω-Ti. They leave out what the glass itself gained, where undoing the defect shows a gain. If the Pb held all the change, its formal valence would be the charge plus 4. An atom's spin or share is that in its Voronoi cell.", "charges_tried": ["+1", "0", "−1", "−2"], "site": "1 of 6", "place_angstrom": [1.54, 0.41, 7.6], "bonds_of_the_Ti_that_was_there_in_r2scan": "O at 1.82, O at 1.85, O at 1.94, O at 2.03, O at 2.06, O at 2.14 Å", "the_host_cells_atoms_by_number_of_bonds_in_r2scan": {"O": {"2": 14, "3": 55, "4": 3}, "Ti": {"4": 1, "5": 11, "6": 22, "7": 2}}, "structure_before_relaxing_made_from_the_r2scan_host": {"lattice_angstrom": [[10.664, 0.099, 0.021], [0.099, 10.546, 0.112], [0.021, 0.118, 11.075]], "positions_angstrom": {"O1": [8.8, 3.4, 10.56], "O2": [9.72, 7.33, 10.16], "O3": [4.75, 6.49, 8.78], "O4": [3.1, 1.81, 10.62], "O5": [5.94, 9.86, 2.09], "O6": [5.13, 2.06, 8.07], "O7": [6.82, 10.5, 8.27], "O8": [3.29, 4.92, 2.75], "O9": [7.16, 10.32, 5.16], "O10": [10.29, 5.09, 1.02], "O11": [1.79, 2.48, 8.04], "O12": [2.86, 7.14, 7.31], "O13": [4.77, 0.85, 5.67], "O14": [10.26, 10.37, 5.11], "O15": [7.7, 7.9, 4.35], "O16": [4.46, 7.49, 2.28], "O17": [3.17, 9.18, 0.49], "O18": [6.52, 1.99, 11.0], "O19": [8.03, 10.03, 11.21], "O20": [10.56, 7.24, 7.83], "O21": [1.97, 7.42, 9.89], "O22": [2.68, 9.36, 2.98], "O23": [3.44, 0.05, 8.22], "O24": [3.84, 6.53, 4.94], "O25": [1.55, 10.35, 9.68], "O26": [4.18, 1.03, 3.21], "O27": [5.15, 9.0, 4.48], "O28": [8.65, 10.0, 3.05], "O29": [1.54, 6.83, 1.8], "O30": [9.84, 3.79, 7.91], "O31": [1.67, 1.27, 3.7], "O32": [7.6, 3.96, 4.65], "O33": [9.68, 2.14, 3.57], "O34": [9.09, 7.87, 1.73], "O35": [2.23, 4.7, 11.14], "O36": [9.08, 6.11, 3.54], "O37": [8.79, 5.57, 6.03], "O38": [9.51, 9.46, 8.94], "O39": [1.17, 9.17, 7.6], "O40": [0.3, 9.16, 2.86], "O41": [4.83, 3.27, 4.34], "O42": [8.1, 3.45, 1.87], "O43": [4.47, 4.78, 6.66], "O44": [0.3, 9.07, 0.34], "O45": [8.47, 1.62, 6.17], "O46": [6.2, 7.94, 11.08], "O47": [2.41, 3.32, 5.16], "O48": [3.74, 4.14, 9.2], "O49": [6.92, 1.63, 3.42], "O50": [5.19, 10.28, 10.47], "O51": [0.47, 2.68, 10.43], "O52": [5.61, 3.86, 1.54], "O53": [7.49, 5.64, 0.33], "O54": [6.21, 4.44, 9.73], "O55": [10.56, 7.53, 4.98], "O56": [2.18, 8.62, 5.2], "O57": [6.32, 6.72, 5.97], "O58": [9.71, 1.13, 1.04], "O59": [5.24, 8.75, 7.02], "O60": [1.5, 4.92, 8.7], "O61": [6.12, 5.5, 3.34], "O62": [4.41, 6.05, 11.19], "O63": [0.78, 4.79, 3.56], "O64": [0.85, 3.05, 1.94], "O65": [8.29, 8.88, 6.92], "O66": [8.31, 1.38, 9.09], "O67": [10.45, 3.67, 5.52], "O68": [1.2, 5.61, 6.14], "O69": [10.38, 1.09, 7.86], "O70": [7.39, 6.85, 8.74], "O71": [2.15, 0.57, 5.9], "O72": [7.06, 3.81, 7.34], "Ti73": [9.82, 2.92, 1.1], "Ti74": [3.1, 5.91, 9.79], "Ti75": [6.64, 3.42, 3.13], "Ti76": [5.33, 3.8, 8.12], "Ti77": [3.32, 10.65, 10.24], "Ti78": [4.73, 5.55, 1.94], "Ti79": [8.93, 7.76, 8.34], "Ti80": [7.44, 5.97, 4.61], "Ti81": [0.98, 4.05, 7.27], "Ti82": [3.41, 1.68, 4.71], "Ti83": [3.72, 8.1, 3.95], "Ti84": [9.38, 8.11, 3.58], "Ti85": [5.81, 10.7, 3.7], "Ti86": [1.64, 8.59, 1.57], "Ti87": [0.62, 2.85, 3.87], "Ti88": [0.65, 8.61, 9.5], "Ti89": [4.6, 6.89, 6.95], "Ti90": [1.29, 10.05, 4.34], "Ti91": [9.83, 2.5, 9.2], "Ti92": [6.24, 6.41, 10.04], "Ti93": [1.39, 4.95, 1.73], "Ti94": [1.28, 7.54, 6.52], "Ti95": [9.12, 6.42, 0.58], "Ti96": [3.77, 4.58, 4.9], "Ti97": [5.05, 0.29, 7.38], "Ti98": [10.35, 5.62, 4.93], "Ti99": [9.4, 9.91, 1.3], "Ti100": [5.06, 8.83, 0.93], "Ti101": [8.68, 0.77, 4.37], "Ti102": [2.23, 3.2, 9.84], "Ti103": [8.46, 3.6, 6.33], "Ti104": [6.75, 8.65, 5.86], "Ti105": [7.0, 3.58, 0.18], "Ti106": [6.84, 0.49, 10.09], "Ti107": [8.76, 10.77, 7.73], "Pb108": [1.54, 0.41, 7.6]}}, "gap_in_hse06_ev": 4.27, "gap_in_r2scan_ev": 3.01, "levels": [{"charges": "+1/0", "above_valence_edge_in_hse06_ev": 0.94, "below_conduction_edge_in_hse06_ev": 3.33, "above_valence_edge_in_r2scan_ev": 0.25, "notes_on_hse06": ["Here the spin changes on the atoms beside the Pb, and hardly on the Pb itself."]}, {"charges": "0/−1", "above_valence_edge_in_hse06_ev": 2.96, "below_conduction_edge_in_hse06_ev": 1.31, "above_valence_edge_in_r2scan_ev": 2.12}, {"charges": "−1/−2", "above_valence_edge_in_hse06_ev": 1.88, "below_conduction_edge_in_hse06_ev": 2.39, "above_valence_edge_in_r2scan_ev": 1.21}, {"charges": "0/−2", "above_valence_edge_in_hse06_ev": 2.42, "below_conduction_edge_in_hse06_ev": 1.85, "above_valence_edge_in_r2scan_ev": 1.66}], "vertical_levels": [{"from_charge": "+1", "to_charge": "0", "above_valence_edge_in_hse06_ev": 2.29, "below_conduction_edge_in_hse06_ev": 1.98}, {"from_charge": "0", "to_charge": "−1", "above_valence_edge_in_hse06_ev": 4.01, "below_conduction_edge_in_hse06_ev": 0.26}, {"from_charge": "−1", "to_charge": "0", "above_valence_edge_in_hse06_ev": 1.68, "below_conduction_edge_in_hse06_ev": 2.59}, {"from_charge": "−1", "to_charge": "−2", "above_valence_edge_in_hse06_ev": 3.23, "below_conduction_edge_in_hse06_ev": 1.04}, {"from_charge": "−2", "to_charge": "−1", "above_valence_edge_in_hse06_ev": 0.72, "below_conduction_edge_in_hse06_ev": 3.55}], "u_by_charge_in_hse06_ev": {"−1": -1.07}, "states_in_hse06": [{"charge": "+1", "unpaired_electrons": 1, "carriers": "on or beside the defect", "lowest_of_the_charges_tried_at_fermi_levels": "below 0.94 eV", "formation_energy_in_r2scan_ev": 7.43, "correction_included_in_hse06_ev": 0.14, "bonds_of_the_added_Pb": "O at 2.02, O at 2.06, O at 2.08, O at 2.13, O at 2.18, O at 2.39 Å", "atoms_with_most_spin": [{"atom": "O25", "spin": 0.62, "from_the_added_atom_angstrom": 2.4, "bonds": "Ti at 1.98, Ti at 2.03, Pb at 2.39 Å"}, {"atom": "O44", "spin": 0.31, "from_the_added_atom_angstrom": 4.3, "bonds": "Ti at 1.93, Ti at 2.05, Ti at 2.06 Å"}], "other_minima": [{"uncorrected_energy_over_this_in_hse06_ev": -0.27, "unpaired_electrons": 1, "carriers": "some trapped elsewhere in the film"}, {"uncorrected_energy_over_this_in_hse06_ev": -0.15, "unpaired_electrons": 1, "carriers": "some trapped elsewhere in the film"}, {"uncorrected_energy_over_this_in_hse06_ev": 0.1, "unpaired_electrons": 1, "carriers": "some trapped elsewhere in the film"}], "unpaired_electrons_tried_in_either_method": [1], "starts": {"HSE06": 5, "r²SCAN": 17}, "largest_force_ev_per_angstrom": 0.044, "relaxed_positions_of_atoms_that_moved_over_0.15_angstrom": {"O11": [1.84, 2.62, 7.94], "O13": [4.77, 0.97, 5.82], "O14": [10.36, 10.49, 5.05], "O25": [1.5, 10.13, 9.8], "O31": [1.71, 1.32, 3.55], "O69": [10.22, 1.17, 7.98], "O71": [2.27, 0.51, 5.63], "Ti73": [9.73, 2.9, 1.3], "Ti81": [0.88, 4.17, 7.36], "Ti85": [5.95, 10.64, 3.6], "Ti88": [0.62, 8.39, 9.46], "Ti91": [9.69, 2.6, 9.27], "Pb108": [1.5, 0.56, 7.5]}}, {"charge": "0", "unpaired_electrons": 0, "lowest_of_the_charges_tried_at_fermi_levels": "above 0.94 eV and below 2.42 eV", "formation_energy_in_r2scan_ev": 7.68, "bonds_of_the_added_Pb": "O at 2.03, O at 2.09, O at 2.12, O at 2.15, O at 2.19, O at 2.20 Å", "unpaired_electrons_tried_in_either_method": [0], "starts": {"HSE06": 2, "r²SCAN": 10}, "largest_force_ev_per_angstrom": 0.025, "relaxed_positions_of_atoms_that_moved_over_0.15_angstrom": {"O3": [4.84, 6.41, 8.64], "O11": [1.8, 2.63, 7.9], "O12": [2.82, 6.91, 7.48], "O20": [10.37, 7.13, 7.61], "O23": [3.59, 0.02, 8.31], "O39": [1.19, 8.96, 7.71], "O47": [2.46, 3.29, 4.98], "O50": [5.19, 10.36, 10.61], "O69": [10.26, 1.18, 7.9], "O71": [2.25, 0.51, 5.66], "Ti74": [2.92, 6.07, 9.16], "Ti97": [5.1, 0.45, 7.41], "Ti102": [2.22, 3.35, 9.92]}}, {"charge": "−1", "unpaired_electrons": 1, "carriers": "on or beside the defect", "formation_energy_in_r2scan_ev": 9.8, "correction_included_in_hse06_ev": -0.11, "bonds_of_the_added_Pb": "O at 2.17, O at 2.19, O at 2.22, O at 2.30, O at 2.30, O at 2.35 Å", "atoms_with_most_spin": [{"atom": "Pb108", "spin": 0.31}, {"atom": "O71", "spin": 0.15, "from_the_added_atom_angstrom": 2.2, "bonds": "Ti at 1.91, Ti at 1.97, Pb at 2.17 Å"}], "unpaired_electrons_tried_in_either_method": [1], "starts": {"HSE06": 2, "r²SCAN": 14}, "largest_force_ev_per_angstrom": 0.029, "relaxed_positions_of_atoms_that_moved_over_0.15_angstrom": {"O3": [4.87, 6.39, 8.62], "O4": [3.05, 1.9, 10.51], "O5": [6.07, 9.73, 2.06], "O6": [5.1, 2.18, 8.18], "O11": [1.71, 2.81, 7.93], "O12": [2.84, 6.92, 7.48], "O13": [4.86, 1.08, 5.72], "O14": [10.4, 10.44, 5.17], "O20": [10.3, 7.05, 7.53], "O23": [3.63, 0.01, 8.3], "O26": [4.31, 0.94, 3.12], "O30": [9.68, 3.88, 7.95], "O39": [1.16, 8.91, 7.7], "O46": [6.13, 8.03, 10.92], "O47": [2.47, 3.23, 4.95], "O48": [3.64, 4.28, 9.12], "O50": [5.18, 10.4, 10.64], "O56": [2.13, 8.43, 5.17], "O60": [1.37, 5.12, 8.8], "O69": [10.19, 1.21, 7.97], "O71": [2.53, 0.27, 5.49], "Ti74": [2.93, 6.13, 9.18], "Ti81": [0.76, 4.21, 7.32], "Ti82": [3.5, 1.62, 4.55], "Ti85": [5.95, 10.62, 3.6], "Ti89": [4.69, 6.86, 6.81], "Ti97": [5.11, 0.51, 7.41], "Ti102": [2.19, 3.38, 9.9], "Pb108": [1.57, 0.52, 7.42]}}, {"charge": "−2", "unpaired_electrons": 0, "carriers": "on or beside the defect", "lowest_of_the_charges_tried_at_fermi_levels": "above 2.42 eV", "formation_energy_in_r2scan_ev": 11.01, "correction_included_in_hse06_ev": -0.15, "bonds_of_the_added_Pb": "O at 2.25, O at 2.41, O at 2.42, O at 2.46, O at 2.48 Å", "unpaired_electrons_tried_in_either_method": [0, 2], "starts": {"HSE06": 2, "r²SCAN": 20}, "largest_force_ev_per_angstrom": 0.03, "relaxed_positions_of_atoms_that_moved_over_0.15_angstrom": {"O3": [4.94, 6.28, 8.55], "O4": [3.05, 1.94, 10.41], "O5": [6.14, 9.65, 2.04], "O6": [5.08, 2.21, 8.33], "O11": [1.14, 3.09, 8.28], "O12": [2.86, 6.92, 7.55], "O13": [4.75, 1.22, 5.83], "O14": [10.43, 10.43, 5.2], "O18": [6.61, 2.01, 11.16], "O20": [10.34, 6.8, 7.67], "O21": [2.06, 7.66, 9.97], "O23": [3.73, -0.07, 8.31], "O26": [4.38, 0.87, 3.12], "O30": [9.45, 4.0, 8.0], "O33": [9.66, 2.08, 3.72], "O35": [2.3, 4.51, 11.45], "O39": [1.1, 8.91, 7.63], "O41": [4.87, 3.33, 4.13], "O43": [4.42, 4.66, 6.53], "O46": [6.08, 8.02, 10.86], "O47": [2.45, 3.13, 4.95], "O48": [3.52, 4.3, 9.07], "O50": [5.23, 10.45, 10.67], "O51": [0.38, 2.7, 10.58], "O56": [2.11, 8.27, 5.1], "O59": [5.23, 8.56, 6.93], "O60": [1.34, 5.34, 9.2], "O61": [6.15, 5.61, 3.17], "O62": [4.4, 6.1, 11.03], "O64": [0.7, 3.09, 2.07], "O69": [10.19, 1.2, 7.97], "O71": [2.7, -0.01, 5.27], "O72": [6.88, 3.81, 7.22], "Ti74": [3.08, 6.2, 9.37], "Ti76": [5.21, 3.97, 8.16], "Ti78": [4.68, 5.54, 1.77], "Ti80": [7.4, 5.94, 4.46], "Ti81": [0.48, 4.77, 7.73], "Ti82": [3.45, 1.49, 4.51], "Ti85": [6.02, 10.55, 3.58], "Ti88": [0.75, 8.86, 9.56], "Ti89": [4.65, 6.81, 6.76], "Ti97": [5.14, 0.61, 7.46], "Ti101": [8.77, 0.76, 4.49], "Ti102": [2.09, 3.43, 9.98], "Ti106": [6.9, 0.55, 10.22], "Ti107": [8.72, 10.81, 7.87], "Pb108": [1.64, 0.75, 7.3]}}]}